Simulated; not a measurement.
{"series": "Scattering at the faces of NiAl (CsCl type), with one adsorbed Ta in the cell", "what_changes": "the face", "about": "These values are gathered from the members' own records, and the series may have further members that aren't given here. A pair of members is compared in the methods that have both. The methods disagree on it if two put it in opposite orders, each by more than any stated margin, and it's otherwise too close to tell if one is within that margin. Signs are counted likewise. A percentage is null where the mean size is within the margin. Agreement between methods doesn't show that they're right.", "quantities": [{"quantity": "the defect's cross-section, in Å²", "methods_and_checks": ["Plane-wave PAW DFT in the DFT code gave the probabilities with which the face reflects each Bloch state at the Fermi level of a half-infinite crystal into each other one. Boltzmann's equation then gave what that costs a current along the face, with the crystal's own band velocities and one mean free path for all states. Nothing is fitted. Structures were relaxed in r²SCAN (with rVV10 under a sheet), in cells about 1 nm wide, but for steps and ordered layers. A learned potential first relaxed any defects and roughness, and annealed or melted any cover that was laid at random, which may have ordered. All methods share those structures. Faces and their endings were chosen by their geometry, and not by their energies. drift_lost is 0 for a face that keeps every electron's velocity along it, and 1 for a diffuse one, and it passes 1 where electrons are turned back. One minus it is the specularity that gives a thick film the same resistivity under Fuchs' boundary condition on this crystal's own Fermi surface. That isn't the one that the free-electron formula would fit, nor the share that keeps its wavevector. The added resistivity times the thickness is for one such face on a film that is much thicker than the mean free path, and doesn't depend on that path. Both are means over the current's directions in the face, unless one is named. A point defect's cross-section is the rise in drift_lost over the flat bare face's, times the area for each defect. The atoms are frozen. Left out are roughness on scales beyond the cell, any conduction by surface states or by a covering layer itself, collisions while an electron lingers at the face, and a thin film's own quantised bands. This method missed its lab check. The main method differed from 14 measured rises in resistivity of thin single-crystal films, of 6 elemental metals, by a factor of 1.8 on average (all too low), with a guessed roughness or cover and the other face diffuse. In the one magnet it was over fourfold too low. It differed from 12 measured effects of covering or roughening a face by a factor of 2.0 on average, and on differences between one metal's covers did hardly better than predicting none. Nearly all of those measurements are from one laboratory. No compound has a firm check. Earlier calculations of scattering at faces missed too. For adsorbates in eight small cells, a cutoff of 570 eV, a thicker slab and a denser self-consistent mesh each moved drift_lost by at most 1.5%, four times the summed k-points by at most 3% (but one bare face's by 7%), and a deeper and finer relaxation by at most 6%. Cells 1.5 times as wide moved it by at most 3% for four rough faces and by +13% for an oxidised one, and raised four lone adsorbates' cross-sections by 0 to 23%. A smearing of 0.2 eV can itself change a face's reflections. Quantum wave packets, in tight-binding models fitted to DFT, were run on wide unrelaxed films 4 to 10 nm thick, with a lifetime of 15 fs. Their rise over the bulk's resistivity was the following multiple of this model's for the same finite film: 1.07 to 1.4 for rough Cu(111) and Cu(100), 1.4 to 1.6 for rough Rh(111), 1.6 to 2.4 for rough Mo(100), 0.8 to 0.9 for flat Cu(111), 1.2 to 1.3 for flat Rh(111), and 1.6 to 1.9 for flat Mo(100). On flat Cu(100) they gave a rise of 2 to 4%, where this model gives under 0.5%."], "members": [{"member": "NiAl(100), ending in Al", "note": "It has one in each 131 Å².", "r²SCAN": 46.3, "PBEsol": 50.9, "LAK": 47.5}, {"member": "NiAl(110)", "note": "It has one in each 93 Å².", "r²SCAN": 39.8, "PBEsol": 41.9, "LAK": 37.3}], "agreement": {"margin": 1.5, "all methods": {"on_each_member's_sign": {"agree": 2, "disagree": 0}, "on_each_pair's_order": {"agree": 1, "disagree": 0}}, "PBEsol against r²SCAN": {"on_each_member's_sign": {"agree": 2, "disagree": 0}, "on_each_pair's_order": {"agree": 1, "disagree": 0}, "mean_difference": 3.35, "mean_absolute_difference_as_percent_of_the_mean_size": 7.8, "mean_absolute_difference_in_changes_between_members_as_percent_of_their_mean_size": 38.5}, "LAK against r²SCAN": {"on_each_member's_sign": {"agree": 2, "disagree": 0}, "on_each_pair's_order": {"agree": 1, "disagree": 0}, "mean_difference": -0.65, "mean_absolute_difference_as_percent_of_the_mean_size": 4.3, "mean_absolute_difference_in_changes_between_members_as_percent_of_their_mean_size": 56.9}}}, {"quantity": "the rise in resistivity times thickness for one defect on each nm², in µΩ cm nm", "methods_and_checks": ["Plane-wave PAW DFT in the DFT code gave the probabilities with which the face reflects each Bloch state at the Fermi level of a half-infinite crystal into each other one. Boltzmann's equation then gave what that costs a current along the face, with the crystal's own band velocities and one mean free path for all states. Nothing is fitted. Structures were relaxed in r²SCAN (with rVV10 under a sheet), in cells about 1 nm wide, but for steps and ordered layers. A learned potential first relaxed any defects and roughness, and annealed or melted any cover that was laid at random, which may have ordered. All methods share those structures. Faces and their endings were chosen by their geometry, and not by their energies. drift_lost is 0 for a face that keeps every electron's velocity along it, and 1 for a diffuse one, and it passes 1 where electrons are turned back. One minus it is the specularity that gives a thick film the same resistivity under Fuchs' boundary condition on this crystal's own Fermi surface. That isn't the one that the free-electron formula would fit, nor the share that keeps its wavevector. The added resistivity times the thickness is for one such face on a film that is much thicker than the mean free path, and doesn't depend on that path. Both are means over the current's directions in the face, unless one is named. A point defect's cross-section is the rise in drift_lost over the flat bare face's, times the area for each defect. The atoms are frozen. Left out are roughness on scales beyond the cell, any conduction by surface states or by a covering layer itself, collisions while an electron lingers at the face, and a thin film's own quantised bands. This method missed its lab check. The main method differed from 14 measured rises in resistivity of thin single-crystal films, of 6 elemental metals, by a factor of 1.8 on average (all too low), with a guessed roughness or cover and the other face diffuse. In the one magnet it was over fourfold too low. It differed from 12 measured effects of covering or roughening a face by a factor of 2.0 on average, and on differences between one metal's covers did hardly better than predicting none. Nearly all of those measurements are from one laboratory. No compound has a firm check. Earlier calculations of scattering at faces missed too. For adsorbates in eight small cells, a cutoff of 570 eV, a thicker slab and a denser self-consistent mesh each moved drift_lost by at most 1.5%, four times the summed k-points by at most 3% (but one bare face's by 7%), and a deeper and finer relaxation by at most 6%. Cells 1.5 times as wide moved it by at most 3% for four rough faces and by +13% for an oxidised one, and raised four lone adsorbates' cross-sections by 0 to 23%. A smearing of 0.2 eV can itself change a face's reflections. Quantum wave packets, in tight-binding models fitted to DFT, were run on wide unrelaxed films 4 to 10 nm thick, with a lifetime of 15 fs. Their rise over the bulk's resistivity was the following multiple of this model's for the same finite film: 1.07 to 1.4 for rough Cu(111) and Cu(100), 1.4 to 1.6 for rough Rh(111), 1.6 to 2.4 for rough Mo(100), 0.8 to 0.9 for flat Cu(111), 1.2 to 1.3 for flat Rh(111), and 1.6 to 1.9 for flat Mo(100). On flat Cu(100) they gave a rise of 2 to 4%, where this model gives under 0.5%."], "members": [{"member": "NiAl(100), ending in Al", "note": "It has one in each 131 Å².", "r²SCAN": 5.27, "PBEsol": 5.84, "LAK": 5.36}, {"member": "NiAl(110)", "note": "It has one in each 93 Å².", "r²SCAN": 5.51, "PBEsol": 5.77, "LAK": 5.19}], "agreement": {"margin": 0.2, "all methods": {"on_each_member's_sign": {"agree": 2, "disagree": 0}, "on_each_pair's_order": {"agree": 0, "disagree": 0, "too_close_to_tell": 1}}, "PBEsol against r²SCAN": {"on_each_member's_sign": {"agree": 2, "disagree": 0}, "on_each_pair's_order": {"agree": 0, "disagree": 0, "too_close_to_tell": 1}, "mean_difference": 0.415, "mean_absolute_difference_as_percent_of_the_mean_size": 7.7, "mean_absolute_difference_in_changes_between_members_as_percent_of_their_mean_size": 129.2}, "LAK against r²SCAN": {"on_each_member's_sign": {"agree": 2, "disagree": 0}, "on_each_pair's_order": {"agree": 0, "disagree": 0, "too_close_to_tell": 1}, "mean_difference": -0.115, "mean_absolute_difference_as_percent_of_the_mean_size": 3.8, "mean_absolute_difference_in_changes_between_members_as_percent_of_their_mean_size": 170.8}}}]}